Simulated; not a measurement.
{"formula": "Cu2BeSnSe4", "space_group": "I-4", "property": "point defect", "of": {"defect": "V on Sn's site"}, "method": {"name": "DD-RSH-CAM supercell at one k-point, with the atoms held where r²SCAN left them after a search in PBEsol, and corrected for its size", "program": "VASP 6.6.1, with our DFT code for the band gap and the permittivities, and pydefect 0.10.1 for the correction", "known_error": "Only four levels of V to Ni in semiconductors were checked, which were 0.5 eV from measured ones on average and up to 1.2."}, "notes": ["Those differ slightly, which adds to the error of any difference between the runs, and can by itself fail a check.", "Charges from +1 to −1 were calculated, in a supercell of 48 atoms whose images lie 10.4 Å apart. There, at one mean-value k-point, away from Γ, VASP relaxed 16 defect structures with PBEsol, and then, with r²SCAN, the best at each charge that the defect held. A relaxation stops, often at its first step in the second functional, once it is predicted to gain under 4 meV more in the first or 8 meV in the second, and that gain is counted. One that runs out of steps may have up to 50 meV left. The size correction (after Kumagai and Oba) uses a static permittivity of 11.9 to 12.5 by axis, from our DFT code's perturbation theory with r²SCAN. That functional gives this crystal a direct gap of only 0.48 eV, so the permittivity is a rough one, from a coarse k-mesh that avoids the points of high symmetry.", "Where V has a partly filled d or f shell, its levels are less sure, since its structures and spins come from semilocal functionals, and a hybrid too can misplace such a shell.", "Only the nearest neighbours are listed, so longer bonds may be left out.", "The remaining notes are on the crystal's structure and ground state.", "r²SCAN puts Cu's and Ag's filled d levels too high, so such a compound's gap is typically 0.6 to 1.1 eV too narrow, and can close."], "caution": "Some of these results are doubtful; see the notes after them.", "values": {"host_band_gap_eV": 1.53, "stable_charges": [0, -1], "transition_levels": [{"charges": "0/-1", "above_valence_band_eV": null, "below_conduction_band_eV": null}]}, "structure": {"cell": {"a": 5.593, "c": 11.016}, "sites": [["Cu", "2a", 0, 0, 0], ["Cu", "2c", 0, 0.5, 0.25], ["Be", "2b", 0, 0, 0.5], ["Sn", "2d", 0, 0.5, 0.75], ["Se", "8g", 0.224, 0.2507, 0.3871]], "relaxed_in": "r²SCAN", "starting_structure": "a calculated one, made by putting other elements into a structure from the Materials Project or the Crystallography Open Database and relaxing it with the learned potential PET-OMat"}, "ground_state": {"method": "r²SCAN", "program": "our DFT code", "energy_above_hull_meV_per_atom": 18, "magnetic_order": "none"}, "notes_on_the_results": {"notes": ["VASP then ran DD-RSH-CAM on three of the defect's structures and on the perfect cell, with the atoms held. Those are the states that were stable in r²SCAN or might become so, with any other spin that lay lowest in PBEsol but that neither of the two could hold, and the hybrid hasn't tested any other charge. The valence-band top is the perfect cell's highest level, moved by r²SCAN's step from its k-point to the true top, and the gap of 1.5 eV is DD-RSH-CAM's by our DFT code. These values leave out spin–orbit coupling, which narrows the ground state's gap by 0.03 eV. DD-RSH-CAM's share of exact exchange falls from 100% at short range to 9% at long range, which is the inverse of the crystal's electronic permittivity, and is half way between at 0.4 Å. In our tests DD-RSH-CAM gives Cu₂O its measured gap, but makes those of CuCl, CuBr and CuI 0.5 to 0.8 eV too wide.", "A carrier is widely spread in the hybrid. In so small a cell its exchange with itself and the size correction then make its level too deep, so that isn't settled. In our tests such acceptors came out 0.15 to 0.35 eV deeper than measured.", "As the Fermi level rises through the gap, the defect's charge goes from 0 to −1. (0/−1) isn't settled, and came out 0.19 eV above the valence-band top and 1.34 eV below the conduction-band bottom. No positive state was found to be stable in the gap.", "Counting from the valence-band top, the study from r²SCAN's energies, in HSE06's gap of 1.2 eV, has (+1/0) at 0.16 eV; (0/−1) at 0.69 eV. That puts (+1/0) 1.04 eV and (0/−1) 0.51 eV below HSE06's conduction-band bottom.", "At a charge of 0, with one unpaired electron and 66% of the atoms' spin on one V, it has 4 Se at 2.42 Å, where Sn had 4 Se at 2.57 Å. At a charge of −1, with two unpaired electrons and 91% of the atoms' spin on one V, it has 4 Se at 2.45 Å, where Sn had 4 Se at 2.57 Å.", "At a charge of 0, DD-RSH-CAM leaves a force of 0.7 eV/Å, net of any in the perfect cell, on an atom, so that state might gain up to some tenths of an eV by relaxing. At a charge of 0 a carrier has a wide orbital, which in so small a cell gains up to 0.17 eV too much by exchange with itself, so it may be bound that much less."]}, "run_times": {"this_property": ["Our DFT code, r²SCAN DFPT permittivity and Born charges with their ground state (8 atoms, 245 k-points, further k-points of its own for the field's response): 88 s on 16 vCPUs (AMD EPYC).", "Our DFT code, RPA@r²SCAN dielectric matrix at one q-point with its ground state (8 atoms, 4 k-points, 719 empty bands, 150 eV screening cutoff): 12 s on 16 vCPUs (AMD EPYC).", "Our DFT code, DD-RSH-CAM single point (8 atoms, 5×5×5 k-mesh): 77 s on 16 vCPUs (Intel Xeon).", "Our DFT code, DD-RSH-CAM's screened stand-in single point with band energies (8 atoms, 5×5×5 k-mesh, bands at 1 k-point): 88 s on 16 vCPUs (AMD EPYC).", "Our DFT code, r²SCAN single point (8 atoms, 4×4×4 k-mesh): 7 s on 4 vCPUs (AMD EPYC).", "Our DFT code, HSE06 single point with band energies (8 atoms, 5×5×5 k-mesh, bands at 1 k-point): 70 s on 16 vCPUs (AMD EPYC).", "Our DFT code, r²SCAN single point with band energies (8 atoms, 128 k-points, bands at 4 k-points): 10 s on 4 vCPUs (AMD EPYC).", "Our DFT code, r²SCAN DFPT permittivity and Born charges with their ground state (8 atoms, 4×4×4 k-mesh): 12 min on 4 vCPUs (AMD EPYC).", "Our DFT code, r²SCAN DFPT Γ-point phonons with their ground state (8 atoms, 4×4×4 k-mesh): 11 min on 16 vCPUs (AMD EPYC).", "pydefect, finite-size charge corrections, 16 runs: 2 to 3 s each on 4 vCPUs (AMD EPYC), summing to 39 s.", "Its runs, timed or not, include those on the perfect crystal, and the semilocal search for the defect's structures."]}}